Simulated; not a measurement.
{"formula": "Mg3Ag3Zn2", "space_group": "Immm", "property": "orbital make-up of the electronic states", "method": {"name": "r²SCAN, with Löwdin's projections of the states", "program": "our DFT code", "known_error": "In our tests on 61 crystals, our DFT code and VASP agreed within 0.05 eV on a centre and 1 point on a share nine times in ten, but another choice of orbitals often changes a share by 10 to 60% of itself, and typically moves a centre by 0.1 eV, or by 0.3 for an early metal's d and 0.7 for a metal's p."}, "notes": ["Our DFT code projects the states on free atoms' orbitals, made orthogonal by Löwdin's method, and our own script averages over energy, so counts and shares are approximate.", "A shell's centre is the mean energy of the middle 80% of its filled states, over all its element's atoms, and its marks are the means around their 10% and 90% points. Its count includes its share of the bonds, so a formally empty shell has one too.", "In our tests against measurement (in arXiv:1505.05245 and arXiv:2007.11150), r²SCAN put the d states of Zn and Cd 1.6 to 3.2 eV too high.", "Energies are from the Fermi level, and states are counted down to −12 eV, or −17 for Zn 3d. A shell may have gaps between its marks, so its centre is a mean and needn't be a level. Weight in a distant band can pull a mark far out, and the centre too.", "Densities of states are of both spins, and are converged to about 5%, except beside narrow peaks and in dips. Those at the Fermi level are averaged over about 0.1 eV, so beside a steep edge they take in its tail."], "caution": "Some of these results are doubtful; see the notes after them.", "values": {"filled_shells": {"Ag 4d": {"electrons_per_atom": 9.9, "centre_eV": -5.54, "lower_mark_eV": -6.2, "upper_mark_eV": -4.8}, "Zn 3d": {"electrons_per_atom": 10.0, "centre_eV": -7.76, "lower_mark_eV": -8.1, "upper_mark_eV": -7.2}}, "states_at_the_fermi_level_per_eV_per_atom": 0.23, "mean_states_per_eV_per_atom_in_ranges_from_the_fermi_level": {"−1.5 to 0 eV": 0.28, "−0.3 to 0 eV": 0.25, "0 to 0.3 eV": 0.23, "0 to 1.5 eV": 0.25}, "shares_at_the_fermi_level_percent": {"Ag 4d": 4, "the rest": 96}, "states_at_the_fermi_level_per_eV_per_atom_of_its_element": {"Ag 4d": 0.023, "Zn 3d": 0.004}}, "structure": {"cell": {"a": 3.425, "b": 4.445, "c": 17.973}, "sites": [["Mg", "2a", 0, 0, 0], ["Mg", "4j", 0.5, 0, 0.3727], ["Ag", "2c", 0.5, 0.5, 0], ["Ag", "4j", 0.5, 0, 0.1326], ["Zn", "4i", 0, 0, 0.2474]], "relaxed_in": "r²SCAN", "starting_structure": "a calculated one from the Alexandria database"}, "ground_state": {"method": "r²SCAN", "program": "our DFT code", "energy_above_hull_meV_per_atom": 45, "magnetic_order": "none"}, "notes_on_the_results": {"notes": ["Within 1.5 eV of the Fermi level the density of states, per eV and atom and averaged over about 0.1 eV, is highest (0.31) at −1.35 eV. Within 1.5 eV of the Fermi level it is lowest (0.22) at +0.25 eV.", "The rest of the states lies in shells that aren't named, such as most elements' outer s, or in no orbital, as between the atoms. At the Fermi level it is so large that the named shells are a poor description. Most metals' empty p shells aren't projected on, so their neighbours' counts and shares take in part of that weight.", "The remaining notes are on the crystal's structure and ground state.", "The crystal's relaxation moved far from the starting structure."]}, "run_times": {"this_property": ["Our DFT code, r²SCAN single point with density of states (8 atoms, 11×11×11 k-mesh, 20×20×20 k-mesh for the density of states): 30 s on 16 vCPUs (AMD EPYC)."]}}